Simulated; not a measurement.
{"formula": "C16H10O5", "space_group": "Pc", "property": "electric field gradients and quadrupole couplings", "method": {"name": "r²SCAN+rVV10", "program": "dft", "known_error": "In our tests on 74 crystals, 83 quadrupole couplings of various elements lay typically 10% from the measured ones, and within 25% four times in five, though small ones can be far off."}, "notes": ["The gradients are for atoms at rest. Vzz is the tensor's principal value of largest size. A coupling is the size of eQVzz/h, for the isotope's tabulated quadrupole moment Q (Stone, IAEA, INDC(NDS)-0833, 2021). A site's number counts its element's sites in the structure's order.", "Our tests had no ²H. Where water or a CH₃, NH₃ or NH₄ group turns, a measured coupling is an average, and can be far smaller.", "The remaining notes are on the crystal's structure and ground state.", "In a crystal of molecules, the gap in r²SCAN+rVV10 was typically 35 to 45% narrower than by G₀W₀ in our tests."], "caution": "Some of these results are doubtful; see the notes after them.", "values": {"sites": {"C1": {"Vzz_1e21_V_per_m2": 3.28, "asymmetry": 0.14}, "C2": {"Vzz_1e21_V_per_m2": -4.3, "asymmetry": 0.65}, "C3": {"Vzz_1e21_V_per_m2": 2.72, "asymmetry": 0.56}, "C4": {"Vzz_1e21_V_per_m2": 2.14, "asymmetry": 0.72}, "C5": {"Vzz_1e21_V_per_m2": -4.4, "asymmetry": 0.68}, "C6": {"Vzz_1e21_V_per_m2": -3.67, "asymmetry": 0.76}, "C7": {"Vzz_1e21_V_per_m2": 3.35, "asymmetry": 0.1}, "C8": {"Vzz_1e21_V_per_m2": 3.12, "asymmetry": 0.15}, "C9": {"Vzz_1e21_V_per_m2": 3.81, "asymmetry": 0.13}, "C10": {"Vzz_1e21_V_per_m2": 2.11, "asymmetry": 0.7}, "C11": {"Vzz_1e21_V_per_m2": 3.04, "asymmetry": 0.12}, "C12": {"Vzz_1e21_V_per_m2": 2.65, "asymmetry": 0.58}, "C13": {"Vzz_1e21_V_per_m2": 3.47, "asymmetry": 0.01}, "C14": {"Vzz_1e21_V_per_m2": -3.7, "asymmetry": 0.71}, "C15": {"Vzz_1e21_V_per_m2": 3.27, "asymmetry": 0.1}, "C16": {"Vzz_1e21_V_per_m2": 3.1, "asymmetry": 0.13}, "H1": {"Vzz_1e21_V_per_m2": 2.86, "asymmetry": 0.04, "isotope": "2H", "quadrupole_coupling_size_MHz": 0.198, "highest_NQR_line_MHz": 0.15}, "H2": {"Vzz_1e21_V_per_m2": 2.79, "asymmetry": 0.06, "isotope": "2H", "quadrupole_coupling_size_MHz": 0.193, "highest_NQR_line_MHz": 0.148}, "H3": {"Vzz_1e21_V_per_m2": 2.53, "asymmetry": 0.06, "isotope": "2H", "quadrupole_coupling_size_MHz": 0.175, "highest_NQR_line_MHz": 0.134}, "H4": {"Vzz_1e21_V_per_m2": 2.54, "asymmetry": 0.06, "isotope": "2H", "quadrupole_coupling_size_MHz": 0.176, "highest_NQR_line_MHz": 0.134}, "H5": {"Vzz_1e21_V_per_m2": 2.86, "asymmetry": 0.04, "isotope": "2H", "quadrupole_coupling_size_MHz": 0.198, "highest_NQR_line_MHz": 0.15}, "H6": {"Vzz_1e21_V_per_m2": 2.92, "asymmetry": 0.03, "isotope": "2H", "quadrupole_coupling_size_MHz": 0.202, "highest_NQR_line_MHz": 0.153}, "H7": {"Vzz_1e21_V_per_m2": 2.81, "asymmetry": 0.06, "isotope": "2H", "quadrupole_coupling_size_MHz": 0.194, "highest_NQR_line_MHz": 0.149}, "H8": {"Vzz_1e21_V_per_m2": 2.95, "asymmetry": 0.05, "isotope": "2H", "quadrupole_coupling_size_MHz": 0.204, "highest_NQR_line_MHz": 0.156}, "H9": {"Vzz_1e21_V_per_m2": 2.82, "asymmetry": 0.04, "isotope": "2H", "quadrupole_coupling_size_MHz": 0.195, "highest_NQR_line_MHz": 0.148}, "H10": {"Vzz_1e21_V_per_m2": 2.85, "asymmetry": 0.06, "isotope": "2H", "quadrupole_coupling_size_MHz": 0.197, "highest_NQR_line_MHz": 0.15}, "O1": {"Vzz_1e21_V_per_m2": 15.0, "asymmetry": 0.55, "Vzz_axis": "at 37° to its shortest bond (to C)", "isotope": "17O", "quadrupole_coupling_size_MHz": 9.29, "highest_NQR_line_MHz": 2.65}, "O2": {"Vzz_1e21_V_per_m2": 14.7, "asymmetry": 0.52, "Vzz_axis": "at 36° to its shortest bond (to C)", "isotope": "17O", "quadrupole_coupling_size_MHz": 9.11, "highest_NQR_line_MHz": 2.61}, "O3": {"Vzz_1e21_V_per_m2": -14.5, "asymmetry": 0.02, "Vzz_axis": "at 89° to its shortest bond (to C)", "isotope": "17O", "quadrupole_coupling_size_MHz": 8.96, "highest_NQR_line_MHz": 2.69}, "O4": {"Vzz_1e21_V_per_m2": -14.3, "asymmetry": 0.01, "Vzz_axis": "at 88° to its shortest bond (to C)", "isotope": "17O", "quadrupole_coupling_size_MHz": 8.87, "highest_NQR_line_MHz": 2.66}, "O5": {"Vzz_1e21_V_per_m2": 17.9, "asymmetry": 0.81, "Vzz_axis": "at 32° to its shortest bond (to C)", "isotope": "17O", "quadrupole_coupling_size_MHz": 11.1, "highest_NQR_line_MHz": 3.02}}}, "structure": {"cell": {"a": 4.232, "b": 6.433, "c": 22.244, "beta": 99.68}, "sites": [["C", "2a", 0, -0.0032, 0], ["C", "2a", 0.032, 0.4364, 0.7693], ["C", "2a", 0.0485, 0.2658, 0.9258], ["C", "2a", 0.0986, 0.0635, 0.9467], ["C", "2a", 0.1787, 0.2883, 0.8678], ["C", "2a", 0.2592, 0.0503, 0.4031], ["C", "2a", 0.3676, 0.1393, 0.1738], ["C", "2a", 0.4494, 0.3246, 0.1482], ["C", "2a", 0.5012, 0.0864, 0.2336], ["C", "2a", 0.6725, 0.4508, 0.1839], ["C", "2a", 0.7188, 0.2159, 0.2694], ["C", "2a", 0.8036, 0.3975, 0.2431], ["C", "2a", 0.7973, 0.3457, 0.0105], ["C", "2a", 0.8144, 0.3513, 0.6694], ["C", "2a", 0.846, 0.1412, 0.0315], ["C", "2a", 0.8984, 0.4112, 0.9571], ["H", "2a", 0.0418, 0.1607, 0.5168], ["H", "2a", 0.1965, 0.0339, 0.1479], ["H", "2a", 0.2805, 0.5109, 0.281], ["H", "2a", 0.3793, 0.3968, 0.8705], ["H", "2a", 0.3427, 0.3695, 0.1023], ["H", "2a", 0.4302, 0.0569, 0.7526], ["H", "2a", 0.6799, 0.4565, 0.0362], ["H", "2a", 0.8145, 0.176, 0.3162], ["H", "2a", 0.7623, 0.0933, 0.0728], ["H", "2a", 0.8571, 0.4314, 0.4404], ["O", "2a", 0.0204, 0.2869, 0.7205], ["O", "2a", 0.303, 0.0841, 0.8575], ["O", "2a", 0.3449, 0.2292, 0.4028], ["O", "2a", 0.7798, 0.2528, 0.6227], ["O", "2a", 0.9332, 0.3449, 0.8203]], "relaxed_in": "r²SCAN+rVV10", "starting_structure": "a measured one from the Crystallography Open Database"}, "ground_state": {"method": "r²SCAN+rVV10", "program": "dft", "energy_above_hull_meV_per_atom": 245, "magnetic_order": "none"}, "notes_on_the_results": {"notes": ["By Löwdin's projections, O1's p orbital along the axis of Vzz holds 1.27 electrons, and the two across it 1.70 each on average; O2's p orbital along the axis of Vzz holds 1.28 electrons, and the two across it 1.70 each on average; O5's p orbital along the axis of Vzz holds 1.24 electrons, and the two across it 1.74 each on average. These counts move charge from anions to cations, so they compare only between sites with like neighbours, and to about 0.03 electron. In our tests such counts followed large changes of a gradient, but not always those of about 10%.", "Where the asymmetry is near 1, Vzz's sign and axis say little.", "The remaining notes are on the crystal's structure and ground state.", "Its volume ends 7% smaller than in the measured structure from which it began. The calculation leaves out thermal and zero-point expansion."]}, "run_times": {"this_property": ["r²SCAN+rVV10 single point with electric field gradients (62 atoms, 70 k-points): 18 s on 16 vCPUs (AMD EPYC).", "r²SCAN+rVV10 single point (62 atoms, 70 k-points): 28 s on 16 vCPUs (AMD EPYC).", "Together these used 12 vCPU-minutes."]}}